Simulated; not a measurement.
{"title": "Electromigration barriers: the Al adatom on Al(210)", "crystal": {"formula": "Al", "structure": "fcc", "space group": "Fm-3m (225)", "r²SCAN conventional cell's edges in Å, and its angles": [3.995, 3.995, 3.995, 90.0, 90.0, 90.0]}, "face": "An ideal cut, bare and relaxed, with no search for a reconstruction.", "method": "Plane-wave PAW DFT, in a periodic slab of 88 atoms, 8.8 Å thick, with its lowest layers held, about 15 Å of vacuum and a dipole correction, at the perfect crystal's lattice at 0 K, with no spin–orbit coupling or zero-point energy. The learned potential PET-MAD proposed the starting structures, and gives none of the values. Structures and vibrations are r²SCAN's, without spin, with 0.25 eV of Gaussian smearing and k-points about 0.20 Å⁻¹ apart. Energies are single points on an interpolated mesh that is twice as fine, extrapolated from 0.15 eV of smearing to none, each with a search for lower electronic and magnetic states at 0.39 Å⁻¹. PBEsol and RPBE take those structures, scaled to their own volumes of the crystal. The smooth cutoff's middle is 360 eV in r²SCAN and 360 eV in the others. The vibrations of the saddle of hop 2 and the saddle of hop 3 were run separately, in 8 minutes on an H100, and aren't among its listed runs.", "lab_check": "This method missed its lab check. The main method differed from 11 measured barriers of a metal's own adatom, on faces of Al, Cu, Ir, Rh and W, by 22% on average (9 too high), and gave no value for 1 more. Our limit for passing is 20%. Vacancies, formation energies and compounds' faces are unchecked.", "our_tests": "In r²SCAN, on pure metals, larger slabs moved 47 defects' easiest barriers on average by 5% of their mean size (0.29 eV at most, and 8 by over 10%), their formation energies by 10% (0.22 eV, and 22), and 39 activation energies by 4% (0.28 eV, and 7). Denser k-points moved barriers and activation energies by under 1% on average, and δD's prefactor by up to twofold. Compounds' faces weren't tested so. A search can miss a lower form or route. ", "about": "As this defect travels it carries 1 Al atom with it. A migration barrier is the highest saddle of the lowest route found on which the defect advances without end, over the lowest form that has the same atoms, which needn't lie on that route. How much it carries depends on its number too, so the activation energy adds its formation energy, with atoms taken from or given to the bulk. δD is its number per area in equilibrium, with its vibrations' entropy, times its diffusion coefficient and an atom's volume, on a terrace with no steps or thermal expansion. Neither δD nor the activation energy is given where it forms for under 0.15 eV in this slab, since a face with so cheap a defect wouldn't stay as it was cut. Rates are from classical harmonic transition-state theory, with the forms in equilibrium with each other, and are poor for barriers under about 0.15 eV. All methods use r²SCAN's vibrations of all the free atoms, in which any mode under 0.7 THz counts as that, but for a saddle's unstable one. Diffusion is that of a walk on the listed hops. A hop with no prefactor of its own takes that of r²SCAN's limiting one, and a form with no vibrations of its own takes the entropy of r²SCAN's lowest. The walk's count of parallel paths can be threefold off. The temperatures stand for a working chip, an accelerated test and the hottest step in making its wiring, at zero pressure. The current's force isn't calculated here. Lengths are in Å, volumes in Å³, charges in e and moments in μB. Bader charges are rough, and are left out where the program found their basins unstable.", "search": {"about": "The potential tried the extra atom's hops, alone and in exchange with a neighbour. The defect could have at most two further misplaced atoms or empty sites, within about 5 Å, and no deeper than 1.6 Å. That width left out its displaced neighbours. A second search, from another seed, went on from the first. It sought no saddle over 7 eV. r²SCAN screened the likely hops by single points, and refined the lowest routes by climbing-image elastic bands.", "on the potential": {"forms": 5, "elastic bands": 95}, "in r²SCAN": {"single points": 15, "relaxations": 4, "elastic bands": 4}}, "formation energy of its lowest form, eV": {"r²SCAN": -0.03, "PBEsol": 0.0, "RPBE": -0.02, "spread": "0.03 eV"}, "supercell": [[7.9898, 8.9328, 0.0], [-7.9898, 8.9328, 0.0], [0.0, 0.0, 24.0]], "top layers of the clean face, in r²SCAN": {"Al": {"mean Bader charge": 0.03}}, "forms, with energies over each method's lowest": [{"form": 1, "energy, eV": {"r²SCAN": 0.0, "PBEsol": 0.0, "RPBE": 0.0}, "in r²SCAN": {"parts": [{"part": "Al adatom", "height over the top": 0.86, "straight beneath": "Al, 8.8 down", "neighbours": {"Al": "3 at 2.74, 3 at 2.78"}, "Bader charge": 0.02}], "structure": {"elements, in order": "Al89", "positions": [[-3.9949, 8.9328, 6.5], [0.0, 11.6126, 7.3933], [-1.9974, 9.8261, 8.2866], [-1.9974, 12.5059, 9.1798], [-1.9974, 13.3992, 6.5], [-5.9923, 7.1462, 7.3933], [0.0, 14.2925, 8.2866], [0.0, 16.9723, 9.1798], [-1.9974, 4.4664, 6.5], [1.9974, 7.1462, 7.3933], [0.0, 5.3597, 8.2866], [0.0, 8.0395, 9.1798], [0.0, 8.9328, 6.5], [3.9949, 11.6126, 7.3933], [1.9974, 9.8261, 8.2866], [1.9974, 12.5059, 9.1798], [1.9974, 13.3992, 6.5], [-1.9974, 7.1462, 7.3933], [-3.9949, 5.3597, 8.2866], [-3.9949, 8.0395, 9.1798], [0.0, 0.0, 6.5], [-3.9949, 11.6126, 7.3933], [-5.9923, 9.8261, 8.2866], [1.9974, 3.5731, 9.1798], [1.9974, 4.4664, 6.5], [5.9923, 7.1462, 7.3933], [3.9949, 5.3597, 8.2866], [3.9949, 8.0395, 9.1798], [3.9949, 8.9328, 6.5], [0.0, 2.6798, 7.3933], [5.9923, 9.8261, 8.2866], [-1.9974, 3.5731, 9.1798], [0.0, 10.7657, 10.0916], [-1.994, 8.9939, 10.9753], [-1.9984, 11.6776, 11.8513], [0.0187, 9.9423, 12.729], [-0.0311, 12.6235, 13.6881], [-1.9351, 10.8314, 14.5922], [-3.9951, 9.1407, 15.3574], [1.9968, 15.2262, 10.0988], [-0.005, 13.4559, 10.9833], [0.0027, 16.149, 11.8632], [1.9827, 14.4166, 12.7515], [-5.9952, 8.1522, 13.6781], [-0.0242, 15.3125, 14.6782], [-2.0601, 13.5086, 15.414], [1.9942, 6.2925, 10.1051], [0.0048, 4.523, 10.9832], [-0.0028, 7.2162, 11.8633], [2.0035, 5.4745, 12.7717], [2.0029, 8.155, 13.6367], [0.0243, 6.3794, 14.679], [-1.9966, 4.6189, 15.3284], [3.9949, 10.7663, 10.0984], [2.0052, 8.9878, 10.9657], [1.9929, 11.697, 11.8651], [3.9947, 9.9621, 12.7394], [3.9948, 12.6351, 13.6448], [1.997, 10.8663, 14.6583], [0.0265, 9.0664, 15.3294], [-1.9968, 6.2934, 10.0988], [-3.9949, 4.5339, 10.9704], [-3.9949, 7.2179, 11.8815], [-1.9826, 5.4837, 12.7516], [-1.9946, 8.152, 13.6783], [-3.995, 6.4039, 14.6927], [1.9963, 13.5517, 15.3285], [-3.9949, 10.7589, 10.0897], [-5.9958, 8.9939, 10.9753], [1.9983, 2.7446, 11.8512], [-3.9948, 9.9415, 12.7409], [-3.995, 12.6025, 13.5835], [-6.0546, 10.8315, 14.592], [-0.0269, 0.1335, 15.3294], [-1.9943, 15.2253, 10.105], [3.9948, 4.5387, 10.9505], [3.9948, 7.2095, 11.8584], [-2.0038, 14.4073, 12.7715], [5.9866, 8.155, 13.6365], [3.9946, 6.4227, 14.6259], [2.0602, 4.5744, 15.4148], [0.0, 1.8328, 10.0916], [5.9845, 8.9879, 10.9657], [-1.993, 2.7641, 11.8652], [-0.0189, 1.0096, 12.7291], [0.0309, 3.6906, 13.688], [5.9925, 10.8663, 14.6584], [3.9948, 9.0887, 15.3169], [3.9959, 2.8147, 16.2265]]}}}, {"form": 2, "energy, eV": {"r²SCAN": 0.67, "PBEsol": 0.74, "RPBE": 0.64}, "in r²SCAN": {"parts": [{"part": "Al vacancy", "site's depth under the top": 0.7}, {"part": "Al adatom", "height over the top": 0.72, "straight beneath": "Al, 8.7 down", "neighbours": {"Al": "1 at 2.69, 2 at 2.70, 2 at 2.76"}}, {"part": "Al adatom", "height over the top": 0.72, "straight beneath": "Al, 8.7 down", "neighbours": {"Al": "1 at 2.69, 2 at 2.70, 2 at 2.76"}}], "dumbbell": "Al and Al share Al's site, 3.83 Å apart. Al and Al share Al's site, 3.83 Å apart.", "the parts' distances from each other": [2.49, 2.49, 3.83]}}, {"form": 3, "energy, eV": {"r²SCAN": 0.69, "PBEsol": 0.69, "RPBE": 0.61}, "in r²SCAN": {"parts": [{"part": "Al adatom", "height over the top": 1.46, "straight beneath": "Al, 2.6 down", "neighbours": {"Al": "1 at 2.58, 2 at 2.82, 1 at 2.84"}}]}}], "hops, with energies likewise": [{"hop": 1, "from form": 1, "to form": 1, "moves": ["Al goes 2.83 Å, from Al's site to off the sites", "Al goes 2.83 Å, from off the sites to Al's site"], "saddle, eV": {"r²SCAN": 0.62, "PBEsol": 0.56, "RPBE": 0.51}, "r²SCAN Vineyard prefactor from form 1, THz": 7.3}, {"hop": 2, "from form": 1, "to form": 2, "moves": ["Al goes 2.52 Å, from Al's site to off the sites"], "saddle, eV": {"r²SCAN": 0.74, "PBEsol": 0.73, "RPBE": 0.68}, "r²SCAN Vineyard prefactor from form 1, THz": 20.0}, {"hop": 3, "from form": 1, "to form": 3, "moves": ["Al goes 2.3 Å"], "saddle, eV": {"r²SCAN": 0.77, "PBEsol": 0.74, "RPBE": 0.66}, "r²SCAN Vineyard prefactor from form 1, THz": 16.0}, {"hop": 4, "from form": 3, "to form": 1, "moves": ["Al goes 3.56 Å"], "saddle, eV": {"r²SCAN": 0.79, "PBEsol": 0.8, "RPBE": 0.68}, "r²SCAN Vineyard prefactor from form 1, THz": 11.0}], "directions": {"along [001]": {"the hops in one period of r²SCAN's route, each in some orientation and sense": [1], "limiting hop": {"r²SCAN": 1, "PBEsol": 1, "RPBE": 1}, "migration barrier, eV": {"r²SCAN": 0.62, "PBEsol": 0.56, "RPBE": 0.51, "spread": "0.11 eV, or 19% of their mean size"}, "rates": {"r²SCAN unstable mode, i THz": 0.2, "r²SCAN Vineyard prefactor from form 1, in the fixed cell, THz": 7.3, "log10 of the passages over one such saddle each way, per second, over the number of defects in the lowest form": {"100 °C": {"r²SCAN": 4.5, "PBEsol": 5.3, "RPBE": 6.0, "spread": 1.5}, "300 °C": {"r²SCAN": 7.4, "PBEsol": 7.9, "RPBE": 8.4, "spread": 1.0}, "400 °C": {"r²SCAN": 8.2, "PBEsol": 8.6, "RPBE": 9.0, "spread": 0.8}}}, "log10 of the defect's own diffusion coefficient at 300 °C, in cm²/s": {"r²SCAN": -7.3, "PBEsol": -6.9, "RPBE": -6.4}, "limiting saddle, in r²SCAN": {"moving atoms": [{"element": "Al", "off the straight line": 0.67, "neighbours": {"Al": "1 at 2.59, 1 at 2.63, 1 at 2.69, 1 at 2.72, 1 at 2.91"}, "Bader charge": 0.05}, {"element": "Al", "off the straight line": 0.67, "neighbours": {"Al": "1 at 2.59, 1 at 2.63, 1 at 2.68, 1 at 2.74, 1 at 2.91"}, "Bader charge": 0.03}], "structure": {"elements, in order": "Al89", "positions": [[-3.9949, 8.9328, 6.5], [0.0, 11.6126, 7.3933], [-1.9974, 9.8261, 8.2866], [-1.9974, 12.5059, 9.1798], [-1.9974, 13.3992, 6.5], [-5.9923, 7.1462, 7.3933], [0.0, 14.2925, 8.2866], [0.0, 16.9723, 9.1798], [-1.9974, 4.4664, 6.5], [1.9974, 7.1462, 7.3933], [0.0, 5.3597, 8.2866], [0.0, 8.0395, 9.1798], [0.0, 8.9328, 6.5], [3.9949, 11.6126, 7.3933], [1.9974, 9.8261, 8.2866], [1.9974, 12.5059, 9.1798], [1.9974, 13.3992, 6.5], [-1.9974, 7.1462, 7.3933], [-3.9949, 5.3597, 8.2866], [-3.9949, 8.0395, 9.1798], [0.0, 0.0, 6.5], [-3.9949, 11.6126, 7.3933], [-5.9923, 9.8261, 8.2866], [1.9974, 3.5731, 9.1798], [1.9974, 4.4664, 6.5], [5.9923, 7.1462, 7.3933], [3.9949, 5.3597, 8.2866], [3.9949, 8.0395, 9.1798], [3.9949, 8.9328, 6.5], [0.0, 2.6798, 7.3933], [5.9923, 9.8261, 8.2866], [-1.9974, 3.5731, 9.1798], [0.003, 10.7608, 10.091], [-1.9979, 8.9905, 10.9631], [-1.9968, 11.6794, 11.8478], [-0.0008, 9.9199, 12.7253], [0.0483, 12.5459, 13.5173], [-2.001, 10.9402, 14.6761], [-3.9781, 9.0918, 15.3274], [2.0041, 15.2294, 10.0962], [0.0086, 13.4812, 10.9586], [0.0007, 16.1532, 11.8506], [2.0077, 14.4143, 12.7619], [-5.9825, 8.169, 13.639], [0.0437, 15.4454, 14.5805], [-0.7532, 13.2491, 15.9215], [1.9919, 6.2962, 10.0955], [-0.012, 4.5278, 10.9712], [-0.0051, 7.2054, 11.8662], [1.981, 5.4818, 12.7588], [1.9924, 8.1546, 13.6464], [0.0248, 6.3839, 14.69], [-2.0016, 4.6254, 15.3271], [4.0015, 10.7616, 10.0902], [2.0051, 8.9859, 10.9675], [2.0232, 11.674, 11.8335], [3.998, 9.9532, 12.7442], [3.9747, 12.6214, 13.6731], [2.0147, 10.817, 14.6508], [-0.0202, 9.0923, 15.325], [-1.998, 6.2955, 10.0842], [-3.9854, 4.5276, 10.9716], [-3.9922, 7.2057, 11.8682], [-1.9993, 5.4894, 12.7479], [-1.9995, 8.1499, 13.6614], [-4.0348, 6.3797, 14.6923], [1.8994, 13.501, 15.3693], [-3.9971, 10.7629, 10.0911], [-5.9982, 8.991, 10.9652], [1.9737, 2.7462, 11.8348], [-3.9909, 9.9271, 12.7261], [-4.0388, 12.5643, 13.5176], [-6.0009, 10.8321, 14.646], [-0.0053, 0.1885, 15.3367], [-1.9979, 15.222, 10.1401], [3.9889, 4.551, 10.958], [3.9978, 7.214, 11.8562], [-1.9849, 14.3796, 12.9287], [5.9937, 8.1764, 13.6465], [3.9695, 6.4758, 14.5849], [2.0587, 4.5787, 15.3729], [-0.0071, 1.8305, 10.0894], [5.9918, 8.9921, 10.9692], [-1.9995, 2.7644, 11.8711], [-0.0037, 1.0262, 12.7409], [0.0123, 3.6881, 13.6706], [5.987, 10.8772, 14.6642], [4.0063, 9.0954, 15.3378], [4.6478, 4.2264, 15.9881]]}}}, "across [001]": {"the hops in one period of r²SCAN's route, each in some orientation and sense": [4, 3], "limiting hop": {"r²SCAN": 4, "PBEsol": 4, "RPBE": 4}, "migration barrier, eV": {"r²SCAN": 0.79, "PBEsol": 0.8, "RPBE": 0.68, "spread": "0.12 eV, or 15% of their mean size"}, "rates": {"r²SCAN unstable mode, i THz": 2.2, "r²SCAN Vineyard prefactor from form 1, in the fixed cell, THz": 11.0, "log10 of the passages over one such saddle each way, per second, over the number of defects in the lowest form": {"100 °C": {"r²SCAN": 2.3, "PBEsol": 2.3, "RPBE": 3.8, "spread": 1.5}, "300 °C": {"r²SCAN": 6.1, "PBEsol": 6.0, "RPBE": 7.0, "spread": 1.0}, "400 °C": {"r²SCAN": 7.1, "PBEsol": 7.1, "RPBE": 7.9, "spread": 0.8}}}, "log10 of the defect's own diffusion coefficient at 300 °C, in cm²/s": {"r²SCAN": -8.7, "PBEsol": -8.7, "RPBE": -7.8}, "limiting saddle, in r²SCAN": {"moving atoms": [{"element": "Al", "off the straight line": 0.24, "neighbours": {"Al": "1 at 2.65, 2 at 2.69"}, "Bader charge": 0.21}], "structure": {"elements, in order": "Al89", "positions": [[-3.9949, 8.9328, 6.5], [0.0, 11.6126, 7.3933], [-1.9974, 9.8261, 8.2866], [-1.9974, 12.5059, 9.1798], [-1.9974, 13.3992, 6.5], [-5.9923, 7.1462, 7.3933], [0.0, 14.2925, 8.2866], [0.0, 16.9723, 9.1798], [-1.9974, 4.4664, 6.5], [1.9974, 7.1462, 7.3933], [0.0, 5.3597, 8.2866], [0.0, 8.0395, 9.1798], [0.0, 8.9328, 6.5], [3.9949, 11.6126, 7.3933], [1.9974, 9.8261, 8.2866], [1.9974, 12.5059, 9.1798], [1.9974, 13.3992, 6.5], [-1.9974, 7.1462, 7.3933], [-3.9949, 5.3597, 8.2866], [-3.9949, 8.0395, 9.1798], [0.0, 0.0, 6.5], [-3.9949, 11.6126, 7.3933], [-5.9923, 9.8261, 8.2866], [1.9974, 3.5731, 9.1798], [1.9974, 4.4664, 6.5], [5.9923, 7.1462, 7.3933], [3.9949, 5.3597, 8.2866], [3.9949, 8.0395, 9.1798], [3.9949, 8.9328, 6.5], [0.0, 2.6798, 7.3933], [5.9923, 9.8261, 8.2866], [-1.9974, 3.5731, 9.1798], [-0.0002, 10.7617, 10.0989], [-1.9901, 8.9899, 10.9767], [-1.9948, 11.6854, 11.8605], [-0.0097, 9.9483, 12.7525], [0.0015, 12.6307, 13.6463], [-1.9864, 10.8644, 14.6588], [-4.0112, 9.1254, 15.4125], [1.9974, 15.2354, 10.104], [0.0016, 13.463, 10.9691], [0.0041, 16.1643, 11.8693], [1.9974, 14.43, 12.7534], [-5.9923, 8.1616, 13.6944], [0.0025, 15.3329, 14.6697], [-1.9958, 13.5513, 15.3315], [1.9974, 6.2976, 10.1107], [0.0036, 4.5302, 10.9691], [-0.0058, 7.2243, 11.8709], [1.9974, 5.4783, 12.7739], [1.9974, 8.1562, 13.6473], [0.0204, 6.3755, 14.6766], [-1.9991, 4.6185, 15.3315], [3.9951, 10.7617, 10.0989], [1.9974, 8.9942, 10.9699], [1.9974, 11.6815, 11.8632], [4.0045, 9.9483, 12.7525], [3.9933, 12.6307, 13.6463], [1.9974, 10.8616, 14.6579], [0.0053, 9.0715, 15.3285], [-2.0003, 6.3023, 10.1031], [-3.9965, 4.5301, 10.9691], [-3.999, 7.2314, 11.8693], [-2.0026, 5.4974, 12.7518], [-2.011, 8.1546, 13.6942], [-3.9974, 6.4001, 14.6697], [1.9974, 13.5498, 15.3266], [-3.9973, 10.7534, 10.1003], [-5.9923, 8.9972, 10.9721], [1.9974, 2.7553, 11.8165], [-3.9844, 9.9383, 12.752], [-3.9791, 12.6364, 13.6331], [-5.9923, 10.9029, 14.4309], [0.0163, 0.1926, 15.4125], [-1.9946, 15.2352, 10.1031], [3.9913, 4.5302, 10.9691], [4.0006, 7.2243, 11.8709], [-1.9923, 14.4303, 12.7518], [6.0058, 8.1546, 13.6942], [3.9744, 6.3756, 14.6767], [1.9974, 4.5072, 15.4048], [0.0024, 1.8206, 10.1003], [5.9849, 8.99, 10.9767], [-2.0001, 2.7526, 11.8605], [-0.0105, 1.0055, 12.752], [-0.0158, 3.7036, 13.6331], [5.9813, 10.8644, 14.6588], [3.9895, 9.0715, 15.3285], [1.9974, 1.1699, 16.9554]]}}}}, "repeated in a wider and thicker slab of 180 sites, with no vibrations": {"formation energy, eV": {"r²SCAN": -0.03, "PBEsol": 0.0, "RPBE": -0.02}, "migration barrier, eV": {"along [001]": {"r²SCAN": 0.66, "PBEsol": 0.6, "RPBE": 0.55}, "across [001]": {"r²SCAN": 0.77, "PBEsol": 0.76, "RPBE": 0.67}}}, "for reference, copper's adatom on (111), calculated alike": {"migration barrier, eV": {"r²SCAN": 0.05, "PBEsol": 0.05, "RPBE": 0.05}, "activation energy, with its formation, eV": {"r²SCAN": 0.94, "PBEsol": 0.99, "RPBE": 0.75}}, "doubts": ["Some of these results are doubtful; see the notes after them."], "notes_on_the_results": {"doubts": ["In r²SCAN the Al adatom on (210) forms for under 0.15 eV in the larger slab, so in equilibrium this face wouldn't stay as it was cut.", "In r²SCAN the Al vacancy on (210) forms for under 0.15 eV in the larger slab, so in equilibrium this face wouldn't stay as it was cut."]}, "run_times": ["r²SCAN relaxation of the crystal, and its stresses in each functional, in the DFT code (1 atoms): 11 s on 16 vCPUs (AMD EPYC).", "r²SCAN relaxation of the clean face in the DFT code, 2 runs (11 to 15 atoms): 13 to 24 s each on 16 vCPUs (Intel Xeon, Intel Xeon 6975P-C).", "r²SCAN relaxation, 10 runs (88 to 181 atoms): 9 to 15 s each on one H100.", "r²SCAN single point, with a search for lower electronic states, in the DFT code, 18 runs (88 to 181 atoms): 12 to 30 s each on one H100.", "PBEsol single point, with a search for lower electronic states, in the DFT code, 18 runs (88 to 181 atoms): 12 to 21 s each on one H100.", "RPBE single point, with a search for lower electronic states, in the DFT code, 18 runs (88 to 181 atoms): 9 to 21 s each on one H100.", "r²SCAN vibrations in the DFT code (88 atoms): 27 s on one H100.", "search for forms and paths on a learned potential, 3 runs (89 to 181 atoms): 582 to 1,099 s each on 16 vCPUs (AMD EPYC, Intel Xeon).", "r²SCAN single points on proposed structures in the DFT code, 3 runs (89 atoms): 47 to 230 s each on 16 vCPUs (Intel Xeon, Intel Xeon 6975P-C).", "r²SCAN climbing-image elastic band in the DFT code, 9 runs (89 to 181 atoms): 15 to 27 s each on one H100.", "r²SCAN vibrations, for some of the atoms, in the DFT code, 10 runs (89 atoms): 38 to 70 s each on one H100.", "r²SCAN single points on proposed structures in the DFT code, 3 runs (89 to 181 atoms): 7 to 18 s each on one H100."]}